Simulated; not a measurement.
{"formula": "CaAg2ZrF8", "space_group": "I-4", "property": "surface energy and band edges", "of": {"face": "(2 1 3)", "terminations": ["F (out of ZrF3), with F at 0.97 Å, Ag at 1.07 Å and F at 1.48 Å beneath it as cut", "F, with F at 0.60 Å, Ag at 0.82 Å, ZrF2 (out of ZrF3) at 1.33 Å and F at 1.59 Å beneath it as cut"]}, "method": {"name": "r²SCAN on a slab", "program": "dft"}, "notes": ["The cut isn't flat, but goes round some atoms.", "The slab's two sides differ, so its energy and stress are their means, and any pair of numbers is in the order of the terminations.", "The slab is bare and stoichiometric. A learned potential (PET-OMat) chose its cut.", "The remaining notes are on the crystal's structure and ground state.", "r²SCAN puts Cu's and Ag's filled d levels too high, so such a compound's gap is typically 1 to 2 eV too narrow, and can close."], "caution": "Some of these results are doubtful; see the notes after them.", "values": {"mean_surface_energy_J_per_m2": null, "ionisation_energy_eV": null, "electron_affinity_eV": null}, "structure": {"cell": {"a": 5.786, "c": 10.051}, "sites": [["Ag", "2a", 0, 0, 0], ["Ag", "2c", 0, 0.5, 0.25], ["Ca", "2b", 0, 0, 0.5], ["Zr", "2d", 0, 0.5, 0.75], ["F", "8g", 0.1566, 0.3341, 0.9172], ["F", "8g", 0.1869, 0.2121, 0.679]], "relaxed_in": "r²SCAN", "starting_structure": "a calculated one, made by putting other elements into a structure from the Materials Project or the Crystallography Open Database and relaxing it with the learned potential PET-OMat", "slab": {"atoms": 108, "thickness_A": 18.4, "surface_cell": {"a": 6.48, "b": 12.94, "gamma": 78.5}}}, "ground_state": {"method": "r²SCAN", "program": "dft", "energy_above_hull_meV_per_atom": 36, "magnetic_order": "none"}, "notes_on_the_results": {"notes": ["As cut, the slab has an electric field inside, from a polar cut or from charge that passes between its sides, and it wasn't relaxed. Another termination of this face needn't have one. Such a field tilts a slab's levels, and makes its energy depend on its thickness. So its figures are unreliable, and none is given as a value.", "The cut breaks 4.9 Ag–F (2.29 to 2.30 Å), 3.7 Ca–F (2.36 to 2.43 Å) and 3.7 Zr–F (2.11 to 2.14 Å) bonds per nm², for the two new faces together."], "on_the_method": {"known_error": "None applies, since it gives no value."}}, "run_times": {"this_property": ["The learned potential PET-OMat, first guess at the structure, which DFT may not use (12 atoms): 8 s on 4 vCPUs (Intel Xeon).", "The learned potential PET-OMat, screening and relaxations of candidate slabs, 5 runs (at most 128 atoms): from 1.9 min (1 face) to 8.2 min (12 faces) on 16 vCPUs, summing to 20 min.", "r²SCAN single point, 21 runs: from 6 s (48 atoms, 4 k-points, cell with vacuum) to 15 min (72 atoms, 60 k-points, cell with vacuum) on 16 vCPUs, summing to 58 min.", "r²SCAN single point, 6 runs: from 20 s (12 atoms, 96 k-points) to 53 s (24 atoms, 36 k-points) on 4 vCPUs (Intel Xeon), summing to 3.3 min.", "r²SCAN relaxation in a fixed cell, 4 runs (6 k-points, cell with vacuum): from 34 s (72 atoms, 8 steps) to 1.8 min (72 atoms, 10 steps) on 16 vCPUs, summing to 4.1 min.", "r²SCAN single point with band energies, 2 runs (72 atoms, cell with vacuum): 3.2 min (12 k-points, bands at 20 k-points) and 3.3 min (8 k-points, bands at 18 k-points) on 16 vCPUs (Intel Xeon).", "r²SCAN single point with band energies (12 atoms, 4×4×4 k-mesh, bands at 1 k-point): 16 s on 4 vCPUs (Intel Xeon).", "HSE06 single point with band energies (12 atoms, 4×4×4 k-mesh, bands at 1 k-point): 29 s on 16 vCPUs (AMD EPYC).", "HSE06 single point, 2 runs (48 atoms, cell with vacuum): 81 s (4 k-points) and 2.6 min (6 k-points) on 16 vCPUs (Intel Xeon).", "Together these used 25 vCPU-hours.", "These runs were for 7 cuts of its faces together."]}}